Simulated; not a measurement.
{"formula": "Co(VO)2(PO4)2", "space_group": "P2_1/c", "property": "altermagnetism and spin splitting", "method": {"name": "r²SCAN+U (U = 2.3 eV on Co and 1 eV on V)", "program": "dft", "known_error": "Its classing of a given order agreed with a second analysis for all 137 antiferromagnets in our tests, so it is as sure as the calculated order and structure."}, "notes": ["The remaining notes are on the crystal's structure and ground state.", "In our tests on oxides, the gap in r²SCAN with a U missed measured ones by 0.5 eV on average, and was about as often too wide as too narrow.", "r²SCAN+U can choose the wrong magnetic order, or give one to a crystal that really has none."], "values": {"is_altermagnet": false, "largest_spin_moment_within_a_sphere_μB": 2.61, "best_other_order_less_best_altermagnet_meV_per_magnetic_atom": -6.2}, "structure": {"cell": {"a": 6.341, "b": 7.333, "c": 7.348, "beta": 89.89}, "sites": [["Co", "2a", 0, 0, 0], ["V", "4e", 0.2592, 0.2202, 0.3304], ["P", "4e", 0.2513, 0.6218, 0.1253], ["O", "4e", 0.0572, 0.7503, 0.6198], ["O", "4e", 0.2244, 0.0055, 0.7923], ["O", "4e", 0.2334, 0.1629, 0.1135], ["O", "4e", 0.2619, 0.5089, 0.9519], ["O", "4e", 0.4434, 0.7451, 0.1449]], "relaxed_in": "r²SCAN+U (U = 2.3 eV on Co and 1 eV on V)", "starting_structure": "a calculated one from the Materials Project"}, "ground_state": {"method": "r²SCAN+U", "program": "dft", "energy_above_hull_meV_per_atom": 0, "magnetic_order": "antiferromagnetic"}, "notes_on_the_results": {"notes": ["In the calculated order, spins are parallel out to 3.70 Å, and opposed in all of the V–V pairs at 4.91 Å and in none at 5.07 Å. The real crystal's pattern can be another.", "It isn't an altermagnet, since a translation takes one spin's atoms to the other's, which makes the two spins' bands the same at every k-point. Of the orders that were searched, the best altermagnet lies 6.2 meV per Co or V atom higher. That compares the best order of each sort on the structure and k-points of the search's rougher runs, and so leaves out what each gains by relaxing."]}}